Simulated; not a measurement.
{"defect": "C in place of Si (an antisite)", "passivant": "H", "place": "6.4 Å into the 4H-SiC from interface 2, the C face, (000-1), of 4H-SiC under SiO₂", "stack": "SiO₂ on the polar faces of 4H-SiC", "series": ["H beside C on the Si site of 4H-SiC in a stack of SiO₂ on the polar faces of 4H-SiC, by its depth at interface 2, the C face, (000-1), of 4H-SiC under SiO₂"], "model": "The clean cell has 282 atoms and is 11.1 × 11.1 Å in the plane. It repeats 15 Å of 4H-SiC and 11 Å of amorphous SiO₂, with no vacuum. In the plane the 4H-SiC has r²SCAN's lattice constant (a = 3.078 Å). The film is one small, fully bonded network of about 2.2 g/cm³, which stands in for the glass. Interface 1 has 11 Si–O bonds to the film, with one C adatom on three Si. Interface 2 has eight C–Si and three C–O bonds to the film. The cell is one of 48 networks that were annealed by switching bonds under a model of springs, with eight H atoms on chosen sorts of site. The learned potential PET-MAD relaxed the lowest, and r²SCAN chose among eight for a low energy, a clean gap, a small field in the channel and a usual density. The cell was aged until 47 anneals and pushes with PET-MAD proposed nothing that r²SCAN put 0.01 eV lower. r²SCAN then relaxed its atoms and its period. A real interface has many local structures, and this is only one.", "method": "Plane-wave PAW DFT in our DFT code, with waves that fade out about a cutoff of 510 eV and end at 561, the one k-point (¼, ¼, ¼) and 0.01 eV of Gaussian smearing. The meta-GGA r²SCAN and the screened hybrid HSE06 each relaxed all the atoms, at a fixed lattice. The learned potential PET-MAD, which knows no charge, relaxed 50 starts of the bare defect and 72 with the passivant, and proposed their forms. Rough neutral single points, and then the relaxed states' orbitals, suggested which charges could be stable with the Fermi level between about -0.3 and 3.4 eV on HSE06's scale below. No charge past ±4 was tried, nor past ±2 in a cell that differs from the clean one only by an O atom or an added H. r²SCAN relaxed the likeliest forms, and any that were built by rule, with the charge +2, +1, 0, −1 or −2 when bare and +3, +2, +1, 0, −1, −2 or −3 with the passivant. In each charge that the bare defect or the passivated one held, it also relaxed any new form among the lowest two that another learned potential found from those forms and 32 or more distortions. For the bare and the passivated defect that search had two rounds, whose starts and forms are counted together, repeats included. The second had more and other distortions, and handed up to twice as many forms to r²SCAN. HSE06 relaxed the lowest of them, and further starts. Each charge's lowest state was then solved again with a free spin and a search for lower electronic states. A charge counts only if it stays at the defect, and its periodic images are removed by this study's own solution of Komsa and Pasquarello's model for layered dielectrics. The single points are only of the charges that HSE06 holds. So small a cell can't show a shallow level. A layer's band edges are calculated apart, in the same functional on a k-mesh, and lined up by the potential at its inner atoms. They are the bulk material's, and lack a thin layer's confinement, though a monolayer's are those of the lone sheet. A crystal's have r²SCAN's shift from spin–orbit coupling, which nothing else has, and a glass's lie in the tails of its bands. No energy has vibrations or temperature.", "known_errors": "Against 10 measured activation energies of H₂'s reaction with dangling bonds and of the H's loss, with zero-point terms, HSE06 was 0.35 eV off on average (16% of their size). That missed our marks, but beat predicting no change between like cases. The others' mean misses were: HISS 0.36 eV (17%), r²SCAN 0.39 eV (18%). At the Si and Ge of a channel, its barriers counted from H₂ in the gas were on average 0.33 eV too low (21%), and its energies to free an H atom 0.48 eV too high (18%). Some of the measured barriers count from H₂ dissolved in the oxide, which could move that first error by 0.1 eV (6%) either way. Those are all in Si, SiGe, SiC or SiO₂, and no other material's, passivant's or step's energy was checked. r²SCAN's anharmonic X–H stretches were on average 2.6% from 12 measured ones, some of them on free surfaces. That failed our check, as it did no better between like cases than predicting no change. Against 10 measured levels of dangling bonds at Si and SiC under SiO₂, HSE06 was 0.58 eV off on average (28% of the gap). That failed our check, as it did no better between like cases than predicting no change. On Si its +1/0 levels were on average 0.31 eV too low (28%), and its 0/−1 levels 0.13 eV too high (12%). On SiC those of a C adatom over a second-layer C, which may not be the measured centre, were 2.01 eV too high (62%). On the hollow site, which was tried afterwards, its +1/0 level was 0.43 eV too low (13%), and its 0/−1 level 0.92 eV too high (28%). Against 46 measured levels of main-group defects in bulk crystals, placed in the middle of such stacks' channels, HSE06 gave a value for 43, and was 0.13 eV off on average (7% of the gap). That missed our marks, but beat predicting no change between like cases. Against 24 measured levels of transition metals placed likewise, HSE06 was 0.18 eV off on average (13% of the gap). That passed our check. Against 9 measured levels in insulators, which are less surely assigned, HSE06 gave a value for 7, and was 0.54 eV off on average (8% of the insulator's calculated gap), mostly too low. That missed our marks, but beat predicting no change between like cases. Against 36 measured valence offsets at insulators, HSE06 was 0.73 eV off on average (36% of their size), mostly too low. That missed our marks, but beat predicting no change between like cases. HSE06's isotropic hyperfine couplings were a median of 22% from 9 measured ones. That missed our marks, but beat predicting no change between like cases. This stack's HSE06 barrier for holes from 4H-SiC into amorphous SiO₂, at its (0001) face, is 0.64 eV (23%) under the median of 4 laboratories' measurements, which span 1.1 eV. This stack's HSE06 barrier for electrons from the valence edge of 4H-SiC into amorphous SiO₂, at its (0001) face, is 0.72 eV (12%) under one laboratory's measurement. A 4×4 k-mesh moved r²SCAN's formation energies of seven defects by up to 0.03 eV (about 1%) in a stack on Si that is 12 Å wide, and a Si vacancy's by 0.18 eV (about 5%) in one of 11 Å. The search for forms had one round unless the method says two, and it can miss a lower one, above all in a glass. After one round, a harder search put some charge over 0.1 eV lower in r²SCAN in 18 of 70 random defects, by 0.55 eV on average (19% of those formation energies) and up to 1.3. After two, a third round did so in 8 of 50 others, by 0.47 eV on average (23% of those formation energies) and up to 1.0. A state with fewer than two unpaired electrons had our DFT code's light search for lower electronic states, and its standard one lowered none of 180 such states. In 139 defects, VASP's r²SCAN levels on the same structures differed by 0.02 eV on average (0.8% of the first layer's HSE06 gap). In 73 cases drawn at random, a wider search from another seed found a passivated form over 0.1 eV lower in r²SCAN for 21, by up to 3.44 eV (74% of its binding energy). In 69 cases, VASP's r²SCAN binding energy on the same structures differed by 0.03 eV on average (0.5%).", "notes": ["In HSE06's charge +1 and 0 the passivant isn't bonded to C283, as it is in the rest. A level between the two sorts moves the passivant, which may have a barrier.", "The lone interstitial: In HSE06's charge +1 it brings the new bonds Si87–H283 and C102–H283. In HSE06's charge −1 it brings the new bonds Si76–H283, Si81–H283, Si87–H283 and Si116–H283.", "Bare: None of the other charges that were tried gave HSE06 a deep level in that range. This cell can't show a shallow level."], "conventions": "Edges, levels and orbitals count from each functional's own valence edge of 4H-SiC, where that layer comes nearest to the bare defect, though a lone interstitial inside that layer counts from the edge at its own place. A built-in field makes that edge vary with depth, which moves any energy that changes the charge. A binding energy is what it takes to remove the passivant, and a reaction energy is negative where passivation gives energy off. An energy at an edge or at mid-gap has the Fermi level there in 4H-SiC, and each defect in its lowest held charge. Atoms keep their numbers in the clean stack, added ones follow those, and z runs across the layers. Each near atom is at its periodic image nearest the defect, so a bond may cross the cell's edge. An IAO charge is an atom's charge in our DFT code's intrinsic atomic orbitals.", "band_edges_eV": {"HSE06": {"4H-SiC": {"valence": 0.0, "conduction": 3.13}, "amorphous SiO₂": {"valence": -2.45, "conduction": 5.02}}, "HISS": {"4H-SiC": {"valence": 0.0, "conduction": 3.67}, "amorphous SiO₂": {"valence": -2.77, "conduction": 5.78}}, "TASK": {"4H-SiC": {"valence": 0.0, "conduction": 2.96}, "amorphous SiO₂": {"valence": -2.22, "conduction": 6.28}}, "r²SCAN": {"4H-SiC": {"valence": 0.0, "conduction": 2.6}, "amorphous SiO₂": {"valence": -2.01, "conduction": 4.35}}, "G₀W₀ from HSE06, in the bulk crystal, on HSE06's scale, with no like correction to the defect's levels": {"known_error": "G₀W₀'s edges aren't shown to be better than the hybrids'. It has no vertex terms or vibrations, its gap of Si is 1.41 eV, or 26% over the 1.12 measured at room temperature, and a start from r²SCAN made seven crystals' gaps 6 to 15% narrower.", "4H-SiC": {"valence": -0.68, "conduction": 3.01}}}, "binding_energy_eV": {"against a free H atom": {"with both in charge 0": {"HSE06": 1.58, "HISS": 1.72, "r²SCAN": 1.73}, "at the valence edge": {"HSE06": 3.09, "HISS": 3.43, "r²SCAN": 2.87}, "at mid-gap": {"HSE06": 1.58, "HISS": 1.72, "r²SCAN": 1.73}, "at the conduction edge": {"HSE06": 2.06, "HISS": 2.35, "r²SCAN": 2.06}}, "against interstitial H, as found at one place 7.0 Å into the 4H-SiC": {"at the valence edge, where HSE06 gives that the charge +1": {"HSE06": 1.42, "r²SCAN": 1.52}, "at mid-gap, where HSE06 gives that the charge +1": {"HSE06": 1.47, "r²SCAN": 1.69}, "at the conduction edge, where HSE06 gives that the charge −1": {"HSE06": 0.84, "r²SCAN": 0.9}}}, "reaction_energy_at_mid-gap_eV": {"exchanging atoms with H₂ molecules": {"HSE06": 0.69, "HISS": 0.54, "r²SCAN": 0.6}}, "effect on the gap of 4H-SiC": {"bare, it is neutral across the gap; with the passivant, it has a deep level in the gap": ["HSE06", "HISS", "TASK", "r²SCAN"]}, "lowest_held_charges_as_the_Fermi_level_rises_through_that_gap": {"bare": {"HSE06": ["0"], "HISS": ["0"], "TASK": ["0"], "r²SCAN": ["0"]}, "passivated": {"HSE06": ["+1", "0", "−1"], "HISS": ["+1", "0", "−1"], "TASK": ["+1", "0", "−1"], "r²SCAN": ["+1", "0", "−1"]}}, "charge_transition_levels_eV": {"bare": "No deep level was found.", "passivated": {"+1/0": {"HSE06": 1.51, "HISS": 1.71, "TASK": 1.28, "r²SCAN": 1.13}, "0/−1": {"HSE06": 2.65, "HISS": 3.05, "TASK": 2.41, "r²SCAN": 2.27}}}, "agreement_of_the_functionals": {"spread_of_the_binding_energy_at_mid-gap": "0.15 eV, or 9% of HSE06's binding energy", "all_give_the_reaction_with_the_elements_one_sign": true}, "bare_at_mid-gap_in_HSE06": [{"charge": "0", "net_spin_moment_mu_B": 0, "atoms": [{"atom": "C283", "bonds_angstrom": {"C105": 1.655, "C75": 1.656, "C74": 1.664, "C67": 1.667}, "bond_angles_degrees": [109.1, 109.4, 109.4, 109.6, 109.6, 109.8], "iao_charge": 0.1}], "new_bonds_angstrom": {"C67–C283": 1.67, "C74–C283": 1.66, "C75–C283": 1.66, "C105–C283": 1.66}, "largest_move_of_a_host_atom_angstrom": {"within 5 Å": 0.22, "beyond": 0.03}, "included_correction_for_periodic_images_eV": 0.0}], "passivated_in_HSE06": [{"charge": "+1", "net_spin_moment_mu_B": 0, "atoms": [{"atom": "C283", "bonds_angstrom": {"C75": 1.523, "C105": 1.523, "C74": 1.525}, "bond_angles_degrees": [119.4, 119.5, 119.9], "iao_charge": 0.17}, {"atom": "H284", "bonds_angstrom": {"C67": 1.081}, "iao_charge": 0.18}], "new_bonds_angstrom": {"C67–H284": 1.08, "C74–C283": 1.52, "C75–C283": 1.52, "C105–C283": 1.52}, "largest_move_of_a_host_atom_angstrom": {"within 5 Å": 0.28, "beyond": 0.06}, "localised_orbitals": [{"eV": 1.8, "spin": "both", "filling": 0.0, "share_on_the_near_atoms": 0.79, "largest_shares": {"C283": 0.31, "C74": 0.06, "C75": 0.06, "C105": 0.06}}], "included_correction_for_periodic_images_eV": 0.08}, {"charge": "0", "net_spin_moment_mu_B": 1, "atoms": [{"atom": "C283", "bonds_angstrom": {"C75": 1.565, "C105": 1.565, "C74": 1.57}, "bond_angles_degrees": [119.6, 119.8, 119.9], "iao_charge": -0.04}, {"atom": "H284", "bonds_angstrom": {"C67": 1.095}, "iao_charge": 0.2}], "new_bonds_angstrom": {"C67–H284": 1.1, "C74–C283": 1.57, "C75–C283": 1.56, "C105–C283": 1.57}, "largest_move_of_a_host_atom_angstrom": {"within 5 Å": 0.26, "beyond": 0.06}, "hirshfeld_spins": {"C283": 0.43}, "hyperfine_couplings_MHz": [{"atom": "C283", "isotope": "C-13", "isotropic": 103.9, "principal_values": [41.3, 41.3, 229.2]}, {"atom": "Si89", "isotope": "Si-29", "isotropic": -58.8, "principal_values": [-65.6, -55.9, -54.9]}, {"atom": "H284", "isotope": "H-1", "isotropic": -32.8, "principal_values": [-56.9, -56.9, 15.2]}, {"atom": "Si120", "isotope": "Si-29", "isotropic": -50.2, "principal_values": [-56.5, -47.6, -46.5]}], "localised_orbitals": [{"eV": 1.25, "spin": "up", "filling": 1.0, "share_on_the_near_atoms": 0.79, "largest_shares": {"C283": 0.32, "C74": 0.06, "C75": 0.06, "C105": 0.06}}, {"eV": 3.11, "spin": "down", "filling": 0.0, "share_on_the_near_atoms": 0.72, "largest_shares": {"C283": 0.29, "H284": 0.05}}], "included_correction_for_periodic_images_eV": 0.0, "near_atoms_angstrom": {"C283": [-0.74, -0.22, 0.27], "H284": [0.74, 0.22, -0.27], "C75": [-1.43, 0.99, -0.44], "C105": [-0.31, -0.1, 1.77], "C74": [-0.67, -1.62, -0.45], "C67": [1.73, 0.51, -0.64], "Si81": [2.85, -0.79, 0.04], "Si52": [1.57, 0.46, -2.48], "Si76": [2.0, 2.2, 0.06], "Si60": [-1.45, 1.11, -2.36], "Si109": [1.04, -1.29, 2.5], "Si106": [0.19, 1.64, 2.5], "Si84": [-1.03, 2.82, 0.07], "Si59": [-0.62, -1.73, -2.38], "Si78": [0.65, -2.95, 0.06], "C45": [-0.16, -0.06, -3.05], "Si89": [-3.22, 0.65, 0.09], "Si120": [-1.97, -0.57, 2.57], "Si88": [-2.38, -2.27, 0.06]}}, {"charge": "−1", "net_spin_moment_mu_B": 0, "atoms": [{"atom": "C283", "bonds_angstrom": {"H284": 1.097, "C75": 1.614, "C105": 1.615, "C74": 1.622}, "bond_angles_degrees": [99.6, 99.6, 100.4, 116.9, 117.1, 117.4], "iao_charge": -0.17}, {"atom": "H284", "bonds_angstrom": {"C283": 1.097}, "iao_charge": 0.21}], "new_bonds_angstrom": {"C74–C283": 1.62, "C75–C283": 1.61, "C105–C283": 1.62, "C283–H284": 1.1}, "largest_move_of_a_host_atom_angstrom": {"within 5 Å": 0.41, "beyond": 0.06}, "localised_orbitals": [{"eV": 1.91, "spin": "both", "filling": 1.0, "share_on_the_near_atoms": 0.76, "largest_shares": {"C67": 0.34, "C283": 0.11, "H284": 0.1}}], "included_correction_for_periodic_images_eV": 0.08}], "hydrogen's_vibrations_in_r²SCAN": {"charge": "0", "stretches_with_only_that_bond's_atoms_moving_per_cm": [{"bond": "C67–H284", "length_angstrom": 1.1, "with_H": {"harmonic": 2765, "anharmonic_fundamental": 2458}, "with_D": {"harmonic": 2030, "anharmonic_fundamental": 1868}}], "harmonic_modes_of_its_H_with_all_other_atoms_held_per_cm": [928, 938, 2673], "their_zero_point_energy_eV": {"H": 0.281, "D": 0.199}}, "higher_forms_with_the_passivant": {"charge +1": {"r²SCAN": [{"eV_higher": 0.07, "net_spin_moment_mu_B": 0, "new_bonds_angstrom": {"C67–C283": 1.53, "C74–C283": 1.54, "C75–H284": 1.09, "C105–C283": 1.53}}, {"eV_higher": 1.2, "net_spin_moment_mu_B": 0, "new_bonds_angstrom": {"C67–C283": 1.63, "C67–H284": 1.11, "C74–C283": 1.63, "C75–C283": 1.67, "Si76–H284": 1.68, "C105–C283": 1.68}, "broken_bonds_angstrom": {"C67–Si76": 2.56}}, {"eV_higher": 1.27, "net_spin_moment_mu_B": 0, "new_bonds_angstrom": {"C67–C283": 1.69, "C74–C283": 1.63, "C75–C283": 1.63, "C75–H284": 1.11, "Si84–H284": 1.67, "C105–C283": 1.68}, "broken_bonds_angstrom": {"C75–Si84": 2.49}}]}, "charge 0": {"r²SCAN": [{"eV_higher": 0.05, "net_spin_moment_mu_B": 1, "new_bonds_angstrom": {"C67–C283": 1.58, "C74–C283": 1.58, "C75–H284": 1.1, "C105–C283": 1.58}}, {"eV_higher": 1.99, "net_spin_moment_mu_B": 1, "new_bonds_angstrom": {"C67–C283": 1.6, "C67–H284": 1.09, "C74–C283": 1.63, "C75–C283": 1.67, "Si76–H284": 1.81, "C105–C283": 1.69}, "broken_bonds_angstrom": {"C67–Si76": 2.88}}, {"eV_higher": 2.34, "net_spin_moment_mu_B": 1, "new_bonds_angstrom": {"Si52–H284": 1.82, "C67–C283": 1.68, "C74–C283": 1.68, "C75–C283": 1.67, "C105–C283": 1.66}}]}, "charge −1": {"HSE06": [{"eV_higher": 0.04, "net_spin_moment_mu_B": 0, "new_bonds_angstrom": {"Si60–C283": 1.9, "C67–C75": 1.61, "C74–H284": 1.09, "C75–C105": 1.6, "C75–C283": 1.61, "Si84–C283": 1.86, "Si89–C283": 1.91}, "broken_bonds_angstrom": {"Si60–C75": 3.09, "C75–Si84": 2.4, "C75–Si89": 3.12}}], "r²SCAN": [{"eV_higher": 0.07, "net_spin_moment_mu_B": 0, "new_bonds_angstrom": {"C67–H284": 1.09, "C74–C283": 1.62, "C75–C283": 1.62, "C105–C283": 1.61}}, {"eV_higher": 1.07, "net_spin_moment_mu_B": 0, "new_bonds_angstrom": {"Si46–H284": 1.83, "Si52–H284": 1.69, "Si60–H284": 1.74, "C67–C283": 1.68, "C74–C283": 1.69, "C75–C283": 1.67, "C105–C283": 1.67}}]}}, "charges_tried_and_not_held_with_the_passivant": {"r²SCAN": {"+3": "a hole lay in the stack's own filled states, wholly or in part", "+2": "a hole lay in the stack's own filled states, wholly or in part", "−2": "an electron lay in the stack's own empty states, wholly or in part", "−3": "an electron lay in the stack's own empty states, wholly or in part"}}, "run_times": ["r²SCAN relaxation in our DFT code, 44 runs (282 to 283 atoms): 48 to 284 s each on 16 vCPUs (AMD EPYC, Intel Xeon).", "search of the defect's forms with the learned potential PET-MAD, 6 runs (282 to 283 atoms): 321 to 900 s each on 16 vCPUs (AMD EPYC, Intel Xeon).", "r²SCAN single point with a search for lower states in our DFT code, 7 runs (282 to 283 atoms): 88 to 267 s each on 16 vCPUs (AMD EPYC).", "r²SCAN rough single points on the proposed forms in our DFT code, 18 runs (282 to 283 atoms): 29 to 265 s each on 16 vCPUs (AMD EPYC, AMD EPYC 9755, Intel Xeon).", "relaxations with a learned potential, and not DFT, 18 runs (282 to 283 atoms): 6 to 20 s each on one shared H100.", "HSE06 relaxation in our DFT code, 9 runs (282 to 283 atoms): 197 to 648 s each on 16 vCPUs (AMD EPYC, Intel Xeon).", "HSE06 single point with a search for lower states in our DFT code, 4 runs (282 to 283 atoms): 28 to 41 s each on one H200.", "HSE06 single point with a search for lower states in our DFT code (282 atoms): 1,478 s on 32 vCPUs (Intel Xeon).", "HISS single point with a search for lower states in our DFT code (282 atoms): 1,354 s on 32 vCPUs (AMD EPYC).", "HISS single point with a search for lower states in our DFT code (282 atoms): 53 s on one H200.", "TASK single point with a search for lower states in our DFT code, 2 runs (282 atoms): 84 to 227 s each on 16 vCPUs (AMD EPYC, Intel Xeon).", "r²SCAN relaxation in our DFT code, 31 runs (283 atoms): 9 to 26 s each on one H100.", "r²SCAN single point with a search for lower states in our DFT code, 3 runs (283 atoms): 11 to 15 s each on one H100.", "HSE06 relaxation in our DFT code, 6 runs (283 atoms): 14 to 30 s each on one H100.", "HSE06 single point with a search for lower states in our DFT code, 3 runs (283 atoms): 32 to 39 s each on one H100.", "HISS single point with a search for lower states in our DFT code, 3 runs (283 atoms): 52 to 67 s each on one H100.", "TASK single point with a search for lower states in our DFT code, 3 runs (283 atoms): 11 to 16 s each on one H100.", "r²SCAN displacements of hydrogen in our DFT code (283 atoms): 1,190 s on 16 vCPUs (AMD EPYC 9755)."]}